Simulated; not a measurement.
{"formula": "Ta6Mo5Pt", "space_group": "Immm", "property": "orbital make-up of the electronic states", "method": {"name": "r²SCAN, with Löwdin's projections of the states", "program": "our DFT code", "known_error": "In our tests on 61 crystals, our DFT code and VASP agreed within 0.05 eV on a centre and 1 point on a share nine times in ten, but another choice of orbitals often changes a share by 10 to 60% of itself, and typically moves a centre by 0.1 eV, or by 0.3 for an early metal's d and 0.7 for a metal's p."}, "notes": ["Our DFT code projects the states on free atoms' orbitals, made orthogonal by Löwdin's method, and our own script averages over energy, so counts and shares are approximate.", "A shell's centre is the mean energy of the middle 80% of its filled states, over all its element's atoms, and its marks are the means around their 10% and 90% points. Its count includes its share of the bonds, so a formally empty shell has one too.", "Energies are from the Fermi level, and states are counted down to −12 eV, or −17 for Ta 5d and Mo 4d. A shell may have gaps between its marks, so its centre is a mean and needn't be a level. Weight in a distant band can pull a mark far out, and the centre too.", "Densities of states are of both spins, and are converged to about 5%, except beside narrow peaks and in dips. Those at the Fermi level are averaged over about 0.1 eV, so beside a steep edge they take in its tail.", "The rest of the states lies in shells that aren't named, such as most elements' outer s, or in no orbital, as between the atoms. Most metals' empty p shells aren't projected on, so their neighbours' counts and shares take in part of that weight.", "These states are calculated without spin–orbit coupling, which would split Pt 5d and Ta 5d."], "values": {"filled_shells": {"Ta 5d": {"electrons_per_atom": 3.8, "centre_eV": -2.42, "lower_mark_eV": -4.7, "upper_mark_eV": -0.8}, "Mo 4d": {"electrons_per_atom": 5.4, "centre_eV": -2.18, "lower_mark_eV": -4.3, "upper_mark_eV": -0.7}, "Pt 5d": {"electrons_per_atom": 8.7, "centre_eV": -4.66, "lower_mark_eV": -5.5, "upper_mark_eV": -2.4}}, "states_at_the_fermi_level_per_eV_per_atom": 0.45, "mean_states_per_eV_per_atom_in_ranges_from_the_fermi_level": {"−1.5 to 0 eV": 1.01, "−0.3 to 0 eV": 0.53, "0 to 0.3 eV": 0.38, "0 to 1.5 eV": 0.52}, "shares_at_the_fermi_level_percent": {"Mo 4d": 49, "Ta 5d": 30, "Pt 5d": 4, "the rest": 17}, "states_at_the_fermi_level_per_eV_per_atom_of_its_element": {"Ta 5d": 0.27, "Mo 4d": 0.53, "Pt 5d": 0.23}}, "structure": {"cell": {"a": 4.549, "b": 6.421, "c": 13.636}, "sites": [["Ta", "4g", 0, 0.2422, 0], ["Ta", "8l", 0, 0.254, 0.3308], ["Mo", "2b", 0, 0.5, 0.5], ["Mo", "4i", 0, 0, 0.1672], ["Mo", "4j", 0.5, 0, 0.3371], ["Pt", "2c", 0.5, 0.5, 0]], "relaxed_in": "r²SCAN", "starting_structure": "a calculated one from the Alexandria database"}, "ground_state": {"method": "r²SCAN", "program": "our DFT code", "energy_above_hull_meV_per_atom": 0, "magnetic_order": "none"}, "notes_on_the_results": {"notes": ["Within 1.5 eV of the Fermi level the density of states, per eV and atom and averaged over about 0.1 eV, is highest (1.44) at −1.30 eV. It stays above half of that from −2.63 to −0.43 eV, which reaches beyond those 1.5 eV. Within 1.5 eV of the Fermi level it is lowest (0.37) at +0.20 eV."]}, "run_times": {"this_property": ["Our DFT code, r²SCAN single point with density of states (12 atoms, 8×8×8 k-mesh, 15×15×15 k-mesh for the density of states): 62 s on 16 vCPUs (AMD EPYC)."]}}